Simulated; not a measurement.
{"formula": "SrAg2In4", "space_group": "Pnma", "property": "electric field gradients and quadrupole couplings", "method": {"name": "r²SCAN", "program": "dft", "known_error": "In our tests on 74 crystals, 83 quadrupole couplings of various elements lay typically 10% from the measured ones, and within 25% four times in five, though small ones can be far off."}, "notes": ["The gradients are for atoms at rest. Vzz is the tensor's principal value of largest size. A coupling is the size of eQVzz/h, for the isotope's tabulated quadrupole moment Q (Stone, IAEA, INDC(NDS)-0833, 2021). A site's number counts its element's sites in the structure's order.", "Spin–orbit coupling is left out, which can move the gradients at and beside In. In our tests it moved some heavy elements' by next to nothing, and Bi's in Bi₂Se₃ by over half."], "caution": "Some of these results are doubtful; see the notes after them.", "values": {"sites": {"Sr": {"Vzz_1e21_V_per_m2": 2.48, "asymmetry": 0.58, "isotope": "87Sr", "quadrupole_coupling_size_MHz": 18.3, "highest_NQR_line_MHz": 2.96}, "Ag1": {"Vzz_1e21_V_per_m2": 1.78, "asymmetry": 0.95}, "Ag2": {"Vzz_1e21_V_per_m2": 4.05, "asymmetry": 0.89}, "In1": {"Vzz_1e21_V_per_m2": 8.61, "asymmetry": 0.44, "Vzz_axis": "along b", "isotope": "115In", "quadrupole_coupling_size_MHz": 161, "highest_NQR_line_MHz": 26.4}, "In2": {"Vzz_1e21_V_per_m2": -7.82, "asymmetry": 0.08, "Vzz_axis": "at 55° to its shortest bond (to Ag)", "isotope": "115In", "quadrupole_coupling_size_MHz": 146, "highest_NQR_line_MHz": 24.3}, "In3": {"Vzz_1e21_V_per_m2": -8.77, "asymmetry": 0.26, "Vzz_axis": "at 45° to its shortest bond (to Ag)", "isotope": "115In", "quadrupole_coupling_size_MHz": 164, "highest_NQR_line_MHz": 27.1}, "In4": {"Vzz_1e21_V_per_m2": 8.34, "asymmetry": 0.69, "Vzz_axis": "towards a neighbouring Ag", "isotope": "115In", "quadrupole_coupling_size_MHz": 156, "highest_NQR_line_MHz": 24.9}}}, "structure": {"cell": {"a": 18.857, "b": 4.828, "c": 7.501}, "sites": [["Sr", "4c", 0.1395, 0.25, 0.0225], ["Ag", "4c", 0.2192, 0.25, 0.5336], ["Ag", "4c", 0.4619, 0.25, 0.7384], ["In", "4c", 0.0695, 0.25, 0.4907], ["In", "4c", 0.3085, 0.25, 0.2284], ["In", "4c", 0.3148, 0.25, 0.8305], ["In", "4c", 0.4637, 0.25, 0.3327]], "relaxed_in": "r²SCAN", "starting_structure": "a calculated one from the Alexandria database"}, "ground_state": {"method": "r²SCAN", "program": "dft", "energy_above_hull_meV_per_atom": 15, "magnetic_order": "none"}, "notes_on_the_results": {"notes": ["At In1, a coarser mesh of k-points changes the gradient by 6%.", "By Löwdin's projections, In1's p orbital along the axis of Vzz holds 0.55 electrons, and the two across it 0.69 each on average; In3's p orbital along the axis of Vzz holds 0.84 electrons, and the two across it 0.71 each on average; In4's p orbital along the axis of Vzz holds 0.64 electrons, and the two across it 0.74 each on average. These counts move charge from anions to cations, so they compare only between sites with like neighbours, and to about 0.03 electron. In our tests an imbalance of under 0.2 electron followed the gradient poorly.", "At Sr, Ag1 and Ag2, a coarser mesh of k-points may change the gradient by up to a quarter, or by 0.04 × 10²¹ V/m² where it is small.", "Where the asymmetry is near 1, Vzz's sign and axis say little."]}, "run_times": {"this_property": ["r²SCAN single point with electric field gradients, 2 runs (28 atoms): 33 s (84 k-points) and 48 s (140 k-points) on 16 vCPUs (Intel Xeon).", "r²SCAN single point (28 atoms, 140 k-points): 74 s on 16 vCPUs (Intel Xeon).", "Together these used 41 vCPU-minutes."]}}